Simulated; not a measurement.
{"formula": "SnTe2", "space_group": "P-3m1", "property": "Bader charges", "method": {"name": "r²SCAN+rVV10, with Bader's analysis of the density", "program": "our DFT code", "known_error": "In our tests on over 100 crystals, our DFT code's and VASP's mean charges of an element differed by 0.01 e in the median, and by about 0.3 e at most, in perchlorates, where our DFT code's match a calculation with all the electrons."}, "notes": ["A Bader charge is not an oxidation state: in a salt it's usually smaller, and in an alloy it also counts how the atoms share the space.", "Our own script averages the atoms' charges, and gives any maximum of the density on a bond between two like atoms of a non-metal or metalloid to those atoms.", "Electrons between the atoms, as in an electride, count as an atom's unless the density has a maximum there.", "The values leave out spin–orbit coupling."], "caution": "The crystal's structure or ground state is in some doubt; see the notes after the results.", "values": {"mean_charges_e": {"Sn": 0.86, "Te": -0.43}, "mean_basin_volumes_Å3": {"Sn": 20.9, "Te": 37.9}}, "structure": {"cell": {"a": 4.14, "c": 6.513}, "sites": [["Sn", "1a", 0, 0, 0], ["Te", "2d", "1/3", "2/3", 0.2678]], "relaxed_in": "r²SCAN+rVV10", "starting_structure": "a calculated one from the Alexandria database"}, "ground_state": {"method": "r²SCAN+rVV10", "program": "our DFT code", "energy_above_hull_meV_per_atom": 50, "magnetic_order": "none"}, "notes_on_the_results": {"notes": ["The remaining notes are on the crystal's structure and ground state.", "The crystal's relaxation moved far from the starting structure.", "Another structure of this formula, one built by analogy with a form of SnS₂, in space group P6_3mc, lies 8 meV per atom below the crystal."]}, "run_times": {"this_property": ["Our DFT code, r²SCAN+rVV10 single point with Bader charges (3 atoms, 2,916 k-points): 21 s on 4 vCPUs (AMD EPYC)."]}}